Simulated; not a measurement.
{"material": "amorphous Sb₅₆Te₂₈Se₁₆", "family": "selector and phase-change alloys", "design": {"base": "Sb", "second": "Te", "second_percent": 28, "third": "Se", "third_percent": 16, "fourth": null, "fourth_percent": 0}, "nominal_atomic_percent": {"Sb": 56.0, "Se": 16.0, "Te": 28.0}, "method": "One cell of this glass, which learned potentials quenched from the melt and DFT then relaxed. One cell's values scatter about the glass's. The melts were cooled under a load, which was chosen to bring six trial glasses near their measured densities. So fast a quench leaves more disorder than a real glass has, and the composition may really crystallise or unmix. VASP then calculated the cells in r²SCAN+rVV10 at one k-point, without spin. A cell counts as relaxed if no force is over 0.15 eV/Å. A learned potential proposes how the ions follow a strain or a field, and directions in which it slides are pinned. That can leave one cell's modulus a fifth too high. The moduli are Voigt's averages, an upper bound. Neighbours are counted within 0.4 Å of the sum of their covalent radii but not across four-membered rings, and their means are over the atoms. The mean bond length averages each kind of bond's median. The formation energy is from the elements' crystals and molecules, whose runs had their own cutoff and k-meshes, with no correction. The electrons' responses are plain r²SCAN's. The spectrum is of independent electrons on a finer mesh, with the empty bands raised by HSE06's shift. Tauc's line is fitted where α is 100,000 to 400,000 per cm. The index is at 1550 nm, from that spectrum alone. The index leaves out the defects' absorption, below the Tauc gap or under 0.25 eV in r²SCAN. A nearly gapless cell's index can be a fifth from the others'.", "check_against_measurements": {"summary": "Against measurements on chalcogenide films and glasses, this method's mean error, and its root-mean-square error in a change, were: density 3% low and 4% (32 cases, and 1 with no value); Young's modulus 14% low and 20% (32 cases); index 7% high and 11% (18 cases); dielectric constant κ 4% high and 24% (8 cases, and 2 with no value); Tauc gap 22% low and 29% (27 cases). Over amorphous materials of all sorts, they were 1% high and 2% for 50 bond lengths, and 1% high and 13% for 53 coordination numbers. Between like materials the Tauc gap did no better than predicting no change. There were too few cases to judge dielectric constant κ. No formation energy or thermal conductivity was compared.", "properties": {"density": {"bar": "met", "least_change_taken_as_resolved": "10%"}, "Young's modulus": {"bar": "missed, with an error in a change of 20%, against a bar of 13% and 44% for predicting no change", "least_change_taken_as_resolved": "22%"}, "refractive index": {"bar": "missed, with an error in a change of 11%, against a bar of 3.5% and 22% for predicting no change", "least_change_taken_as_resolved": "13%"}, "mean bond length": {"bar": "missed, with an error in a change of 2.7% among films, against a bar of 2% and 22% for predicting no change", "least_change_taken_as_resolved": "4%"}, "mean coordination number": {"bar": "missed, with an error in a change of 13% (15% among films), against a bar of 10% and 69% for predicting no change", "least_change_taken_as_resolved": "17%"}}, "failed": {"Tauc gap, between like materials": "an error in a change of 29%, against a bar of 9% and 24% for predicting no change"}}, "atoms_in_the_cell": {"Sb": 56, "Se": 16, "Te": 28}, "density_g_per_cm3": 5.875, "youngs_modulus_gpa": 25.661, "mean_coordination": 2.6, "mean_bond_length_angstrom": 2.835, "formation_energy_ev_per_atom": -0.013, "bulk_modulus_gpa": 19.974, "shear_modulus_gpa": 9.978, "failures": [], "structure_from_the_learned_potential": {"cubic_cell_side_angstrom": 14.666, "positions_angstrom": {"Sb": [[0.602, 9.158, 13.935], [4.024, 10.284, 9.285], [12.335, 12.864, 5.765], [6.795, 13.361, 7.982], [0.571, 5.815, 8.392], [6.323, 7.098, 6.428], [2.024, 12.197, 5.216], [9.889, 8.786, 10.519], [12.488, 1.554, 11.722], [8.057, 14.217, 1.19], [2.076, 7.977, 7.055], [2.135, 11.818, 1.696], [0.006, 12.348, 8.857], [10.894, 12.241, 3.307], [13.761, 5.835, 1.615], [0.784, 1.599, 8.784], [10.552, 3.396, 8.181], [9.258, 13.09, 11.768], [6.137, 4.355, 14.505], [13.695, 8.37, 11.648], [14.348, 10.883, 6.4], [14.004, 9.458, 3.314], [6.652, 8.999, 2.782], [6.673, 11.809, 11.847], [12.921, 2.329, 4.541], [8.725, 0.835, 13.353], [5.633, 4.43, 4.03], [8.66, 0.965, 4.977], [4.651, 2.064, 9.275], [10.242, 8.918, 6.038], [6.625, 3.577, 10.747], [11.032, 6.143, 10.107], [11.826, 12.049, 13.907], [4.38, 8.252, 4.507], [10.824, 6.022, 6.212], [10.475, 11.773, 7.723], [6.022, 1.876, 13.006], [4.949, 11.966, 2.269], [7.594, 9.139, 13.664], [2.918, 4.137, 0.721], [13.687, 0.322, 1.511], [9.372, 14.135, 9.027], [1.696, 4.709, 4.649], [0.488, 4.719, 12.274], [2.901, 13.137, 10.315], [0.554, 3.443, 2.337], [11.085, 1.038, 6.585], [2.575, 1.044, 3.054], [13.334, 12.158, 1.727], [10.229, 3.084, 0.46], [4.468, 7.464, 8.665], [2.722, 12.036, 13.362], [9.355, 7.317, 0.681], [3.674, 2.755, 5.437], [7.758, 3.932, 7.613], [1.177, 0.579, 11.453]], "Se": [[1.396, 9.609, 9.004], [13.148, 8.911, 0.851], [7.662, 6.608, 2.586], [1.395, 6.671, 10.771], [14.329, 3.711, 6.216], [7.669, 9.316, 5.908], [1.986, 6.175, 14.122], [13.404, 0.035, 8.508], [12.866, 6.132, 12.649], [12.545, 3.164, 13.86], [11.97, 14.62, 14.07], [6.563, 1.604, 7.159], [5.381, 13.983, 10.791], [3.782, 5.736, 2.627], [0.134, 11.554, 12.853], [9.126, 6.631, 8.186]], "Te": [[9.895, 2.407, 10.782], [11.216, 4.925, 2.464], [2.818, 13.975, 7.484], [6.492, 2.525, 2.141], [5.162, 8.736, 0.357], [0.199, 0.064, 4.488], [1.721, 0.195, 0.399], [8.159, 12.781, 5.433], [13.597, 3.545, 9.894], [8.866, 5.136, 13.515], [2.096, 9.067, 2.448], [10.77, 9.329, 3.321], [7.142, 10.718, 9.205], [11.062, 9.022, 13.031], [8.85, 4.234, 4.984], [12.278, 11.327, 9.936], [4.878, 5.464, 11.856], [3.757, 9.645, 12.105], [13.774, 6.803, 4.3], [9.217, 11.714, 0.563], [4.755, 14.154, 4.043], [10.493, 0.651, 2.717], [12.857, 7.438, 8.317], [7.373, 7.585, 11.267], [5.436, 13.395, 14.568], [3.718, 4.346, 7.836], [4.402, 10.713, 5.93], [2.958, 2.748, 11.77]]}}, "structure_relaxed_by_dft": {"cubic_cell_side_angstrom": 14.88, "positions_angstrom": {"Sb": [[0.559, 9.399, 14.158], [4.16, 10.39, 9.429], [12.197, 13.124, 6.118], [6.717, 13.408, 8.106], [0.644, 5.98, 8.569], [6.359, 7.116, 6.477], [2.191, 12.347, 5.516], [10.001, 8.68, 10.455], [12.761, 1.663, 11.747], [8.329, 14.414, 0.986], [2.192, 8.008, 7.123], [2.199, 12.091, 1.464], [14.715, 12.903, 9.221], [10.912, 12.538, 3.498], [13.782, 5.853, 1.677], [0.863, 1.744, 8.701], [10.96, 3.055, 8.152], [9.313, 13.074, 11.822], [7.056, 4.113, 0.155], [13.855, 8.65, 11.847], [14.735, 11.198, 6.911], [14.122, 9.63, 3.341], [6.927, 9.106, 2.863], [6.616, 12.049, 12.068], [13.197, 2.239, 4.382], [9.196, 0.666, 13.33], [5.337, 4.355, 4.05], [8.287, 0.703, 4.951], [4.799, 2.44, 9.751], [10.451, 8.913, 6.085], [6.763, 4.071, 11.206], [11.28, 6.074, 10.242], [12.456, 11.952, 14.647], [4.569, 8.358, 4.539], [10.953, 5.989, 6.311], [10.462, 11.901, 8.057], [6.61, 1.917, 13.178], [5.052, 12.132, 2.02], [7.783, 9.432, 13.813], [2.856, 4.402, 0.777], [13.659, 0.455, 1.331], [9.249, 14.276, 9.197], [1.463, 4.788, 4.93], [0.544, 5.019, 12.543], [3.019, 13.333, 10.338], [0.595, 3.58, 2.492], [11.026, 0.911, 6.117], [2.464, 1.041, 3.084], [13.619, 12.619, 2.331], [10.551, 3.243, 0.14], [4.541, 7.539, 8.79], [2.799, 12.337, 13.412], [9.58, 7.588, 0.549], [3.445, 2.771, 5.619], [8.114, 3.651, 7.764], [1.298, 0.628, 11.327]], "Se": [[1.245, 9.82, 8.776], [13.342, 9.061, 0.872], [7.842, 6.709, 2.362], [1.53, 6.82, 10.899], [14.242, 3.722, 6.256], [7.861, 9.24, 6.086], [1.607, 6.46, 14.613], [13.576, 0.265, 8.551], [13.124, 6.304, 12.766], [12.973, 3.076, 14.016], [12.461, 14.493, 14.058], [6.787, 1.384, 7.033], [5.473, 14.225, 10.817], [3.674, 5.98, 2.755], [0.04, 11.815, 13.141], [9.276, 6.31, 8.338]], "Te": [[10.179, 2.549, 10.844], [11.389, 4.573, 2.546], [2.935, 14.248, 7.556], [5.504, 2.454, 1.982], [5.408, 9.079, 0.405], [0.261, 0.038, 4.656], [1.586, 0.394, 0.392], [8.027, 12.794, 5.469], [13.994, 3.629, 10.068], [9.514, 5.48, 13.431], [2.069, 9.522, 2.725], [10.84, 9.493, 3.361], [7.084, 10.789, 9.435], [11.206, 9.314, 12.927], [8.855, 4.244, 5.089], [12.4, 11.714, 10.197], [5.238, 5.424, 13.241], [3.602, 9.819, 12.267], [13.816, 6.916, 4.286], [9.473, 11.868, 0.662], [4.671, 14.238, 3.925], [10.507, 0.662, 2.541], [13.061, 7.52, 8.46], [7.574, 7.651, 11.522], [5.441, 13.674, 14.557], [3.863, 4.448, 7.917], [4.497, 10.731, 6.151], [3.133, 2.612, 12.03]]}}, "run_times": ["melt and quench on a learned NEP in LAMMPS, and an anneal on PET-MAD-S 1.6, 6 runs (100 atoms): 914 to 1,290 s each on 4 vCPUs (AMD EPYC).", "r²SCAN+rVV10 relaxation in VASP, 4 runs (100 atoms): 641 to 1,529 s each on 16 vCPUs (AMD EPYC, Intel Xeon).", "a step, with no result, 2 runs: 86 to 132 s each on 16 vCPUs (AMD EPYC, Intel Xeon).", "r²SCAN+rVV10 elastic constants in VASP, 4 runs (100 atoms): 896 to 1,518 s each on 16 vCPUs (AMD EPYC, Intel Xeon).", "HSE06 levels in VASP, 2 runs (100 atoms): 193 to 224 s each on 16 vCPUs (Intel Xeon).", "r²SCAN optical spectrum in VASP, 2 runs (100 atoms): 724 to 794 s each on 16 vCPUs (AMD EPYC)."]}